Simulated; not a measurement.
{"formula": "CaBi4S7", "space_group": "Cm", "property": "electronic permittivity and Born charges", "method": {"name": "HSE06 perturbation theory, with the ions held, on the structure from r²SCAN+rVV10", "program": "dft", "known_error": "In our tests of HSE06 on 19 crystals without moments, the electronic permittivity was typically 2% from the measured one, and at worst 35% too low."}, "notes": ["The indices and the reflectance, at normal incidence, hold well below the gap and above the vibrations, and the polarisability is by Clausius and Mossotti's relation. A single permittivity is a mean over directions, and the single index and the reflectance follow from the mean electronic permittivity. The principal indices are listed lowest first, and the birefringence is their spread.", "Tensors have x along a and y in the plane of a and b, and a Born tensor is that of the atom at its site's listed position, with a row for each direction of the field. An element's sites are numbered in the structure's order.", "The structure's stability wasn't tested in HSE06.", "The values leave out spin–orbit coupling.", "The remaining notes are on the crystal's structure and ground state.", "Without spin–orbit coupling, the gap in r²SCAN+rVV10 of a compound of Pb, Bi or Po can be far wider than the real one, as it is in PbTe and Bi₂Te₃.", "With spin–orbit coupling a gap in r²SCAN+rVV10 is usually too narrow, so it needn't be nearer the real one than the gap without."], "caution": "Some of these results are doubtful; see the notes after them.", "structure": {"cell": {"a": 13.419, "b": 3.987, "c": 11.855, "beta": 104.1}, "sites": [["Ca", "2a", 0, 0, 0], ["Bi", "2a", 0.1259, 0, 0.4453], ["Bi", "2a", 0.2505, 0, 0.8616], ["Bi", "2a", 0.425, 0, 0.5844], ["Bi", "2a", 0.767, 0, 0.1867], ["S", "2a", 0.0703, 0, 0.656], ["S", "2a", 0.1399, 0, 0.2152], ["S", "2a", 0.3804, 0, 0.072], ["S", "2a", 0.4801, 0, 0.3836], ["S", "2a", 0.6421, 0, 0.9705], ["S", "2a", 0.7868, 0, 0.4591], ["S", "2a", 0.8569, 0, 0.7868]], "relaxed_in": "r²SCAN+rVV10", "starting_structure": "a calculated one from the Alexandria database"}, "values": {"electronic_permittivity": 9.69, "refractive_index": 3.11, "principal_refractive_indices": [2.871, 3.131, 3.32], "birefringence": 0.449, "reflectance_below_the_gap": 0.264, "electronic_polarisability_Å3_per_formula_unit": 54.6, "electronic_permittivity_tensor": [[9.3, 0, -0.73], [0, 11.0, 0], [-0.73, 0, 8.74]], "born_charges_e": [{"site": "Ca", "mean": 2.49, "tensor": [[3.48, 0, 0.42], [0, 2.27, 0], [0.48, 0, 1.71]]}, {"site": "Bi1", "mean": 5.57, "tensor": [[6.36, 0, -2.32], [0, 6.35, 0], [-1.45, 0, 4.01]]}, {"site": "Bi2", "mean": 4.89, "tensor": [[3.46, 0, 0.22], [0, 5.87, 0], [0.06, 0, 5.34]]}, {"site": "Bi3", "mean": 5.51, "tensor": [[5.66, 0, -0.23], [0, 7.22, 0], [0.15, 0, 3.64]]}, {"site": "Bi4", "mean": 4.73, "tensor": [[3.09, 0, -0.32], [0, 5.65, 0], [-1.33, 0, 5.44]]}, {"site": "S1", "mean": -3.54, "tensor": [[-3.78, 0, 0.4], [0, -3.35, 0], [-0.61, 0, -3.5]]}, {"site": "S2", "mean": -3.0, "tensor": [[-2.38, 0, 1.14], [0, -3.46, 0], [1.35, 0, -3.16]]}, {"site": "S3", "mean": -3.0, "tensor": [[-2.68, 0, 0.29], [0, -2.99, 0], [0.13, 0, -3.33]]}, {"site": "S4", "mean": -3.26, "tensor": [[-3.69, 0, 0.14], [0, -4.13, 0], [0.29, 0, -1.96]]}, {"site": "S5", "mean": -3.07, "tensor": [[-2.61, 0, 0.68], [0, -3.35, 0], [0.42, 0, -3.25]]}, {"site": "S6", "mean": -4.21, "tensor": [[-4.48, 0, -1.24], [0, -5.63, 0], [-0.77, 0, -2.51]]}, {"site": "S7", "mean": -3.11, "tensor": [[-2.44, 0, 0.81], [0, -4.45, 0], [1.27, 0, -2.43]]}]}, "ground_state": {"method": "r²SCAN+rVV10", "program": "dft", "energy_above_hull_meV_per_atom": 24, "magnetic_order": "none"}, "notes_on_the_results": {"notes": ["Where the gap without exact exchange is narrow or closed, as it is here, HSE06's electronic permittivity can be far off. In our test on PbS, as HSE06 relaxed it, it was 24% too low.", "The remaining notes are on the crystal's structure and ground state.", "In a separate calculation of its elastic constants at 0 K, a strain lowered the structure's energy, so it came out mechanically unstable. These values are for it undistorted."]}, "run_times": {"this_property": ["HSE06 single point (12 atoms, 36 k-points): 23 s on 16 vCPUs (AMD EPYC).", "HSE06 DFPT permittivity and Born charges with their ground state (12 atoms, 36 k-points, further k-points of its own for the field's response): 5.0 min on 32 vCPUs (AMD EPYC).", "Together these used 2.8 vCPU-hours."]}}